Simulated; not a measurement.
{"formula": "KLiCo2Cl6", "space_group": "C2/c", "property": "magnetic ground state among collinear orders", "method": {"name": "r²SCAN+U+rVV10 (U = 2.3 eV on Co)", "program": "dft", "known_error": "On oxides and halides with a U in our tests, it told rightly whether a magnet has a net moment or is an antiferromagnet in 158 of 184, missed measured ordered moments by 0.3 μB on average, and gave an order to 10 of 11 that really have none. Its competing phases and elements may have used any of our builds. Put on one zero, their energies agreed within 0.13 meV per atom in nine of ten, but about one magnetic run in fifty ended in another state."}, "notes": ["The moments are spins alone, and a site's is that within a sphere whose radius is about 0.4 of its atom's shortest bond.", "A label such as Cl1 counts that element's sites, in the structure's order.", "In our tests on five chlorides and bromides, the gap in r²SCAN with a U was up to 1.5 eV too narrow."], "caution": "Some of these results are doubtful; see the notes after them.", "structure": {"cell": {"a": 15.473, "b": 11.577, "c": 6.995, "beta": 129.65}, "sites": [["K", "4e", 0, 0.1892, 0.25], ["Li", "4e", 0, 0.8442, 0.25], ["Co", "8f", 0.1865, 0.433, -0.0029], ["Cl", "8f", 0.1378, 0.2724, 0.0932], ["Cl", "8f", 0.1253, 0.0411, 0.742], ["Cl", "8f", 0.1183, 0.4187, 0.5906]], "relaxed_in": "r²SCAN+U+rVV10 (U = 2.3 eV on Co)", "starting_structure": "a calculated one from the Alexandria database"}, "values": {"magnetic_order": "antiferromagnetic", "kind_of_order_is_decided_in_this_method": true, "net_moment_μB_per_formula_unit": 0.0, "site_moments_μB": {"Co": [2.59, -2.59], "Cl1": [0.04, -0.04], "Cl2": [0.04, -0.04]}, "list_of_orders": [{"order": "the ground state's order (spins opposed in all of the Co–Co pairs at 3.83 Å, none at 4.45 Å and all at 4.66 Å)", "energy_meV_per_magnetic_atom": -8.7}, {"order": "spins opposed in all of the Co–Co pairs at 3.83 Å, none at 4.45 Å and none at 4.66 Å", "energy_meV_per_magnetic_atom": -8.5}, {"order": "spins opposed in all of the Co–Co pairs at 3.83 Å, all at 4.45 Å and all at 4.66 Å", "energy_meV_per_magnetic_atom": -8.1}, {"order": "spins opposed in all of the Co–Co pairs at 3.83 Å, all at 4.45 Å and none at 4.66 Å", "energy_meV_per_magnetic_atom": -8.0}, {"order": "parallel spins", "energy_meV_per_magnetic_atom": 0}]}, "ground_state": {"method": "r²SCAN+U+rVV10", "program": "dft", "energy_above_hull_meV_per_atom": 65}, "notes_on_the_results": {"notes": ["By their coarse meshes of k-points, the list's energies can be several meV off.", "The crystal's relaxation moved far from the starting structure.", "Spins are opposed in all of the Co–Co pairs at 3.83 Å and in none at 4.45 Å. The spins form alternating (010) layers, 1.6 to 4.2 Å apart.", "This is the lowest state found from 16 collinear starts. The list's distances and energies, per Co, are from rougher runs with fewer k-points, on the structure relaxed from parallel spins. With the full k-points, and relaxed only where that promised a gain, this state lies 8.6 meV per Co below parallel spins. Relaxing this order promised next to no gain, so its structure is the one to which the parallel start relaxed. The list leaves out further states, from −4.5 up.", "The electrons with a U may settle in several states, and this is the lowest that a search found in this cell."]}}